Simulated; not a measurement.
{"conductor": "Rh (fcc)", "boundary": "Σ19 (116)[1-10] symmetric tilt boundary", "disorientation_deg": 26.5, "series": ["The resistance of grain boundaries in Rh (fcc): symmetric tilt about [1-10]", "The resistance of the Σ19 (116)[1-10] symmetric tilt boundary in cubic conductors"], "method": "Landauer transmission at zero bias between two semi-infinite perfect crystals, from plane-wave PAW DFT in our DFT code, in r²SCAN, PBEsol and LAK (the meta-GGA of Lebeda, Aschebrock and Kümmel), all on one structure. The junction's potential comes from a slab of 188 atoms, with about 15 Å or more of each crystal, k-points that span 38 Å or more, a Gaussian smearing of 0.1 eV and no search for lower electronic states. Each crystal's potential comes from a bulk run of its own. The plane waves fade out smoothly around 450 eV in r²SCAN, 360 eV in PBEsol and 570 eV in LAK. The conductance per area, G, is averaged over the electrons' energies at 300 K, with the atoms at rest, and is summed over 237 inequivalent k-points in r²SCAN, which the program refined. With G₁ and G₂ the perfect crystals' ballistic conductances, the specific resistance is 1/G − (1/G₁ + 1/G₂)/2, a formula that takes the arriving electrons' directions to be randomised. 1 fΩ m² is 10⁻¹⁵ Ω m². In r²SCAN, PBEsol and LAK we left out the program's second self-consistent run, at 300 K and on refined k-points.", "structure_found_by": "The clean boundary is flat, ordered and at 0 K. 2,592 trials on interatomic potentials, ranked by the learned potential PET-MAD, proposed its forms. r²SCAN relaxed the best in a periodic bicrystal, whose boundaries are about 22 Å apart, and this is the lowest that ended soundly, or the simplest that ties with it. It was then set between two perfect crystals at r²SCAN's lattice, which were held at the offset of that bicrystal's grains, and r²SCAN relaxed the 28 Å between them again, in a slab with about 7 Å or more of each.", "tests": "On 15 ordered grain boundaries in 11 conductors, 25 Å of each crystal in the slab changed the resistance by at most 0.5%. Relaxing a region about 10 Å thicker around each of those boundaries changed its resistance by at most 2%. As a second code, SIESTA with TBtrans repeated 200 of our smaller ordered boundaries in PBEsol, on the same structures and by the same formula. Of those, 95 had a guest, and 183 were drawn at random. It gave no result on 2 more. Our DFT code's whole resistance differed from SIESTA's by a median 1.3%, and by at most 20%.", "lab_check": "This method missed its lab check. As a share of what measured polycrystals show for each boundary crossed, which is itself uncertain by up to twofold, the median resistance of clean coincidence boundaries was about 90% in Al, 20% in Cu and 20% in Ni. Against less certain measurements it was about 50% in Au and 80% in Mo. Aluminium's coherent twin resisted 9 times as much as in its one measurement, in each of two programs. Earlier studies by this method missed too, as real boundaries in bulk metals resisted more than the calculated ones.", "results": {"r²SCAN": {"specific_resistance_fOhm_m2": 0.405, "conductance_per_fOhm_m2": 1.21, "perfect_crystal's_ballistic_conductance_per_fOhm_m2": 2.37, "percent_of_channels_reflected": 49.0, "program's_estimate_of_the_k_sum's_error_in_the_conductance_percent": 0.8}, "PBEsol": {"specific_resistance_fOhm_m2": 0.415, "conductance_per_fOhm_m2": 1.191, "perfect_crystal's_ballistic_conductance_per_fOhm_m2": 2.36, "percent_of_channels_reflected": 49.5, "program's_estimate_of_the_k_sum's_error_in_the_conductance_percent": 0.8}, "LAK": {"specific_resistance_fOhm_m2": 0.392, "conductance_per_fOhm_m2": 1.235, "perfect_crystal's_ballistic_conductance_per_fOhm_m2": 2.39, "percent_of_channels_reflected": 48.4, "program's_estimate_of_the_k_sum's_error_in_the_conductance_percent": 0.8}}, "range_across_methods_as_percent_of_their_mean": 5.8, "resistivity_that_one_such_boundary_across_a_line_every_10_nm_would_add_uOhm_cm": {"r²SCAN": 4.05, "PBEsol": 4.15, "LAK": 3.92}, "copper_calculated_likewise": {"boundary": "Σ19 (116)[1-10] symmetric tilt boundary", "specific_resistance_fOhm_m2": {"r²SCAN": 0.134, "PBEsol": 0.135, "LAK": 0.138}, "this_boundary's_over_that": {"r²SCAN": 3.0, "PBEsol": 3.1, "LAK": 2.8}}, "the_boundary": {"about": "In r²SCAN, for the clean boundary in the periodic bicrystal. A bond joins atoms within 3.24 Å. An atom is disturbed if its neighbours lie, as a root mean square, over a tenth of the shortest bond from their places in either grain.", "lattice_constants_A": [3.801, 3.801, 3.801], "energy_J_m2": 1.415, "excess_volume_A3_per_A2": 0.26, "repeat's_area_A2": 44.5, "the_boundary's_plane_is": "a glide plane", "disturbed_atoms_per_nm2": 44.9, "net_bonds_missing_per_nm2": 9.0, "shortest_distances_A": {"bicrystal": {"Rh–Rh": 2.49}, "bulk": {"Rh–Rh": 2.69}}}, "its_electrons": {"method": "r²SCAN", "percent_reflected_at_0.15_eV_below_the_Fermi_level_at_it_and_0.15_eV_above": [51, 49, 48], "least_and_most_Bader_charge_e": {"between_the_crystals": {"Rh": [-0.03, 0.03]}, "in_the_lower_crystal": {"Rh": 0.0}}}, "structure": {"repeat_in_the_plane_A": [[2.6874, 0.0, 0.0], [0.0, 16.5665, 0.0]], "lower_crystal": {"fills_the_heights_below_A": 7.838, "vectors_A": [[-2.6874, 0.0, 0.0], [0.0, -16.5665, 0.0], [1.3437, -6.9754, 0.3083]], "atoms_A": [["Rh", 0.672, 7.629, 10.766]]}, "atoms_between_A": [["Rh", 2.016, 4.145, 7.996], ["Rh", 0.672, 13.732, 8.304], ["Rh", 2.016, 6.765, 8.615], ["Rh", 0.672, 16.352, 8.913], ["Rh", 2.016, 9.379, 9.227], ["Rh", 0.672, 2.4, 9.531], ["Rh", 2.016, 11.993, 9.841], ["Rh", 0.672, 5.023, 10.151], ["Rh", 2.016, 14.608, 10.456], ["Rh", 0.672, 7.647, 10.772], ["Rh", 2.016, 0.656, 11.075], ["Rh", 0.672, 10.254, 11.387], ["Rh", 2.016, 3.277, 11.683], ["Rh", 0.672, 12.859, 12.001], ["Rh", 2.016, 5.901, 12.299], ["Rh", 0.672, 15.474, 12.612], ["Rh", 2.016, 8.52, 12.942], ["Rh", 0.672, 1.534, 13.222], ["Rh", 2.016, 11.122, 13.551], ["Rh", 0.672, 4.163, 13.843], ["Rh", 2.016, 13.722, 14.159], ["Rh", 0.672, 6.776, 14.454], ["Rh", 2.016, 16.345, 14.76], ["Rh", 0.672, 9.396, 15.117], ["Rh", 2.016, 2.425, 15.36], ["Rh", 0.672, 11.966, 15.741], ["Rh", 2.016, 5.034, 15.994], ["Rh", 0.672, 14.594, 16.303], ["Rh", 2.016, 7.637, 16.622], ["Rh", 0.672, 0.699, 16.877], ["Rh", 2.016, 10.242, 17.349], ["Rh", 0.672, 3.289, 17.531], ["Rh", 2.016, 12.827, 17.863], ["Rh", 0.672, 5.921, 18.146], ["Rh", 2.016, 15.566, 18.403], ["Rh", 0.672, 8.433, 18.777], ["Rh", 2.016, 1.547, 19.054], ["Rh", 2.016, 4.225, 19.634], ["Rh", 0.672, 11.068, 19.649], ["Rh", 0.672, 13.856, 19.836], ["Rh", 0.672, 16.301, 20.61], ["Rh", 0.672, 6.418, 20.84], ["Rh", 2.016, 8.885, 20.957], ["Rh", 0.672, 2.335, 21.201], ["Rh", 2.016, 12.662, 21.559], ["Rh", 2.016, 4.378, 22.123], ["Rh", 0.672, 10.618, 22.481], ["Rh", 2.016, 0.602, 22.725], ["Rh", 0.672, 14.701, 22.842], ["Rh", 0.672, 8.018, 23.072], ["Rh", 0.672, 5.573, 23.847], ["Rh", 0.672, 2.784, 24.033], ["Rh", 2.016, 12.508, 24.048], ["Rh", 2.016, 9.831, 24.628], ["Rh", 0.672, 0.15, 24.905], ["Rh", 2.016, 7.283, 25.28], ["Rh", 0.672, 14.205, 25.536], ["Rh", 2.016, 4.543, 25.82], ["Rh", 0.672, 11.572, 26.152], ["Rh", 2.016, 1.959, 26.334], ["Rh", 0.672, 8.982, 26.805], ["Rh", 2.016, 15.92, 27.06], ["Rh", 0.672, 6.31, 27.379], ["Rh", 2.016, 13.317, 27.689], ["Rh", 0.672, 3.683, 27.941], ["Rh", 2.016, 10.708, 28.322], ["Rh", 0.672, 1.112, 28.565], ["Rh", 2.016, 8.062, 28.922], ["Rh", 0.672, 15.059, 29.229], ["Rh", 2.016, 5.439, 29.523], ["Rh", 0.672, 12.446, 29.839], ["Rh", 2.016, 2.839, 30.131], ["Rh", 0.672, 9.818, 30.461], ["Rh", 2.016, 0.237, 30.74], ["Rh", 0.672, 7.191, 31.071], ["Rh", 2.016, 14.184, 31.383], ["Rh", 0.672, 4.576, 31.681], ["Rh", 2.016, 11.561, 31.999], ["Rh", 0.672, 1.971, 32.295], ["Rh", 2.016, 8.939, 32.607], ["Rh", 0.672, 15.93, 32.91], ["Rh", 2.016, 6.325, 33.226], ["Rh", 0.672, 13.306, 33.532], ["Rh", 2.016, 3.709, 33.841], ["Rh", 0.672, 10.683, 34.151], ["Rh", 2.016, 1.096, 34.455], ["Rh", 0.672, 8.069, 34.769], ["Rh", 2.016, 15.048, 35.067], ["Rh", 0.672, 5.449, 35.378], ["Rh", 2.016, 12.428, 35.686]], "upper_crystal": {"fills_the_heights_above_A": 35.844, "vectors_A": [[2.6874, 0.0, 0.0], [0.0, 16.5665, 0.0], [-1.3437, 6.9754, 0.3083]], "atoms_A": [["Rh", 2.016, 8.937, 32.607]]}}, "run_times": ["r²SCAN relaxation between two leads, in our DFT code (136 atoms): 16 s on one H100.", "r²SCAN transmission in our DFT code (188 atoms): 96 s on one H100.", "PBEsol transmission in our DFT code (188 atoms): 90 s on one H100.", "LAK transmission in our DFT code (188 atoms): 101 s on one H100."]}